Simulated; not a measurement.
{"formula": "CsK2Ho(PO4)2", "space_group": "P-3m1", "property": "point defect", "of": {"defect": "Ho on K's site"}, "method": {"name": "r²SCAN supercell at one k-point, searched from several starting structures in PBEsol, corrected for its size, and set against HSE06's band edges, with the 4f electrons of Ho held in the core, as many as Ho³⁺ has", "program": "VASP 6.6.1, with our DFT code for the band edges and the permittivity, and pydefect 0.10.1 for the correction", "known_error": "This sort of defect wasn't checked systematically, but donors' levels deeper than 0.1 eV were 0.4 eV from measured ones on average, and anion vacancies' 0.6 eV; any level at which the 4f shell of Ho gains or loses an electron is missing, and so is any charge that needs one; formation energies were 0.5 eV off for Schottky and Frenkel pairs, nearly all in halides, and a like calculation of neutral oxygen vacancies was 0.8 eV off."}, "notes": ["Charges from +2 to 0 were calculated, in a supercell of 56 atoms whose images lie 9.8 Å apart. There, at one mean-value k-point, away from Γ, VASP relaxed eleven defect structures with PBEsol, and then, with r²SCAN, the best at each charge that the defect held. A relaxation stops, often at its first step in the second functional, once it is predicted to gain under 4 meV more in the first or 8 meV in the second, and that gain is counted. One that runs out of steps may have up to 50 meV left. The size correction (after Kumagai and Oba) uses a static permittivity of 8.0 to 8.7 by axis.", "Only the nearest neighbours are listed, so longer bonds may be left out.", "The remaining notes are on the crystal's structure and ground state.", "Ho is calculated as trivalent, with its 4f electrons held in the core, so their moment and levels are left out. Its PAW file is pslibrary's, regenerated with an added f projector that was set by agreement with VASP.", "The gap in r²SCAN is usually too narrow, but the 4f levels that are left out, above all Pr's and Tb's, can really lie inside a wide gap, and make the real one narrower still."], "caution": "Some of these results are doubtful; see the notes after them.", "structure": {"cell": {"a": 5.651, "c": 7.955}, "sites": [["Cs", "1a", 0, 0, 0], ["K", "2d", "1/3", "2/3", 0.254], ["Ho", "1b", 0, 0, 0.5], ["P", "2d", "1/3", "2/3", 0.7313], ["O", "2d", "1/3", "2/3", 0.9214], ["O", "6i", 0.1849, 0.8151, 0.6624]], "relaxed_in": "r²SCAN", "starting_structure": "a measured one from the Crystallography Open Database"}, "values": {"stable_charges": null, "transition_levels": null, "formation_energy_with_fermi_level_at_valence_band_top_eV": null, "formation_energy_with_fermi_level_in_mid_gap_eV": null}, "ground_state": {"method": "r²SCAN", "program": "our DFT code", "energy_above_hull_meV_per_atom": 0, "magnetic_order_without_4f_moments": "none"}, "notes_on_the_results": {"notes": ["The band edges are HSE06's, by our DFT code, 6.8 eV apart. Aligned by the mean electrostatic potential, HSE06's valence-band top lies 0.81 eV below r²SCAN's, and its conduction-band bottom 0.18 eV above r²SCAN's, whose gap is 5.81 eV with the supercell's settings. The 4f electrons of Ho are held in the core, so any band edge, level or trapping that they would bring is left out. Unless it is said below, a deep level stays put while those edges move, so its depth changes by that edge's shift.", "The defect's levels aren't settled, since at a charge of +2 and 0 the whole cell rearranged. Started from the same rearrangement, the perfect supercell gains nothing that matters in PBEsol, so the rearrangement is the defect's own, and reaches too far for this cell.", "The study goes on without counting those runs of the defect, so none of the numbers below is settled. That leaves no calculated state at a charge of 0, though one there may be stable. It may lie far lower, so any formation energy below may be far too high, and any charge beyond those that were calculated is a guess. As the Fermi level rises through the gap, the defect's charge goes from +2 to +1, then 0. (+2/+1) lies 4.85 eV above the valence-band top and 1.95 eV below the conduction-band bottom. (+1/0) isn't settled: at a charge of 0, a state that holds its electron may be missing. It isn't known whether the defect can turn negative.", "At a charge of +2, it has 9 O at 2.43 to 2.63 Å and 1 P at 2.79 Å, where K had 7 O at 2.65 to 2.91 Å (of which 1 O is now 3.46 Å away), and lies 0.9 Å off the site. At a charge of +1, with one unpaired electron and 83% of the atoms' spin on one Ho, it has 5 O at 2.30 to 2.53 Å, where K had 7 O at 2.65 to 2.91 Å (of which 3 O are now 3.14 Å away), and lies 0.5 Å off the site, and 2 O atoms have moved 0.8 to 0.9 Å off their sites.", "Formation energy, not settled: 2.48 eV with the Fermi level in mid-gap (−4.32 eV at the valence-band top and 7.25 eV or less at the conduction-band bottom), under the conditions of growth that favour the defect most, with chemical potentials, counted from the elements at 0 K, of −3.99 eV for Ho and −1.29 eV for K, in equilibrium with solid Cs₃Ho(PO₄)₂ (structure by analogy), solid Cs₃P₇ from the Materials Project, solid Ho₂O₃ from the Materials Project and solid HoPO₄ from the Materials Project. Under the conditions that favour it least, it costs 4.12 eV more. Where the energy is below zero, the defect would form until it had moved the Fermi level.", "At a charge of +1 the defect can capture a hole from the valence-band top, which frees 4.85 eV. Its luminescence isn't settled, since its levels aren't, so these numbers are only for information. The atoms then move, by 8.3 amu^½ Å in mass-weighted distance, and give 1.10 eV to phonons, so the emission peaks at 3.76 eV. Of that relaxation, 0.64 eV is the correction for the cell's size, mostly for the ions' polarisation beyond it. The motion and its forces are only those within the cell. By the forces that set off that motion, the phonons' mean energy is 66 meV, and so the Huang–Rhys factor is 17. That makes the band 0.63 eV wide at half its height in the cold, and 0.68 eV at 300 K. The two states' parabolas cross 3.2 eV up, which is the classical barrier to capture without light. Any error in HSE06's gap passes into these energies.", "At a charge of +2, +1 and 0 at least one starting structure didn't settle, or rearranged the whole cell, and is left out.", "These further numbers aren't settled. States at a charge of +2 and 0 aren't counted, since the whole cell rearranged. If they are counted, then by r²SCAN's own states, at +2, +1 and 0, the metastable (+1/0) lies 2.15 eV below the conduction-band bottom, and (+2/0) lies 1.89 eV below the conduction-band bottom. The formation energy in mid-gap is then 2.17 eV, under the conditions of growth that favour the defect most."]}, "run_times": {"this_property": ["Our DFT code, r²SCAN single point (14 atoms, 48 k-points): 7 s on 4 vCPUs (AMD EPYC).", "Our DFT code, HSE06 single point with band energies (14 atoms, 36 k-points, bands at 1 k-point): 33 s on 16 vCPUs (AMD EPYC).", "Our DFT code, r²SCAN single point with band energies (14 atoms, 100 k-points, bands at 4 k-points): 12 s on 4 vCPUs (AMD EPYC).", "Our DFT code, r²SCAN DFPT Γ-point phonons, permittivity and Born charges with their ground state (14 atoms, 48 k-points): 2.5 min on 16 vCPUs (AMD EPYC).", "pydefect, finite-size charge corrections, 11 runs: 2 to 3 s each on 4 vCPUs (AMD EPYC), summing to 27 s.", "Its runs, timed or not, include those on the perfect crystal, and any on an element, but not those behind its hull of competing phases."]}}